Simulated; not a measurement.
{"formula": "HfPtSn", "space_group": "F-43m", "property": "refractive index and optical absorption", "method": {"name": "r²SCAN by independent particles, moved to HSE06's gap, without excitons, local fields, phonons or spin–orbit coupling", "program": "dft", "known_error": "In our tests on 54 crystals with direct gaps over 1.2 eV, it missed the refractive index measured below the gap by 3% on average, while Abbe numbers were about a quarter too high, and absorption near the edge was often only half the measured."}, "notes": ["The onsets share the error of HSE06's gap. In our tests on nine compounds of Pd, Pt or Ir without moments, none an oxide, fluoride or chloride, HSE06 missed the measured gap by 0.3 eV on average, either way.", "The remaining notes are on the crystal's structure and ground state.", "In an intermetallic compound, boride, carbide or silicide of a transition metal, the gap in r²SCAN can be too wide as well as too narrow.", "With spin–orbit coupling a gap in r²SCAN is usually too narrow, so it needn't be nearer the real one than the gap without."], "caution": "Some of these results are doubtful; see the notes after them.", "structure": {"cell": {"a": 6.344}, "sites": [["Hf", "4a", 0, 0, 0], ["Pt", "4c", 0.25, 0.25, 0.25], ["Sn", "4b", 0.5, 0.5, 0.5]], "relaxed_in": "r²SCAN", "starting_structure": "a calculated one from the Open Quantum Materials Database"}, "values": {"refractive_index_at_long_wavelengths": 3.76, "electronic_permittivity": 14.1, "refractive_index_at_589_nm": 4.56, "abbe_number": null, "onset_of_direct_absorption_at_1_per_μm_eV": 2.46, "onset_above_band_gap_eV": 1.24, "onset_of_direct_absorption_at_10_per_μm_eV": 2.57, "direct_absorption_at_589_nm_per_μm": 0, "efficiency_of_an_ideal_solar_cell_0.5_μm_thick_by_direct_absorption_percent": 5.4}, "ground_state": {"method": "r²SCAN", "program": "dft", "energy_above_hull_meV_per_atom": 0, "magnetic_order": "none"}, "notes_on_the_results": {"notes": ["Every transition is moved up by 0.28 eV, which makes the least direct gap 2.46 eV, as in HSE06. The band gap in HSE06 is 1.22 eV, and without phonons nothing is absorbed between the two.", "The transition across r²SCAN's least direct gap, at X, is allowed: its Kane energy 2|p|²/m is 1.75 eV, as a mean over polarisations. That is summed over the 2 transitions within about 0.03 eV of the lowest.", "Up to 9 eV, the mean ε₂, smoothed, has peaks of 29 at 3.5 eV, 15 at 5.1 eV and 13 at 6.5 eV.", "The index rises by 1.5340 from 656 to 486 nm, for an Abbe number of 2.3, which doesn't count, since the crystal absorbs at or near those wavelengths.", "Sunlight (AM1.5G) offers 38.9 mA/cm² above the band gap of 1.22 eV, of which a film 500 nm thick on a mirror, with no reflection at its front, absorbs 6.7 by direct transitions. With only the radiative loss of a perfect absorber with that gap, a film's efficiency would be 5.4%. With so indirect a gap a real film also absorbs with a phonon's help, as silicon does, and could be far more efficient.", "Spin–orbit coupling, which is left out, narrows the band gap by 0.10 eV, but hardly changes the least direct one."]}, "run_times": {"this_property": ["HSE06 single point (3 atoms, 6×6×6 k-mesh): 9 s on 16 vCPUs (AMD EPYC).", "r²SCAN single point with independent-particle optics, 2 runs (3 atoms, 7×7×7 k-mesh): 5 s (1 k-point for the optics, 16 empty bands) and 15 s (23 empty bands) on 4 vCPUs (AMD EPYC).", "Together these used 3.7 vCPU-minutes."]}}